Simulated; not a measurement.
{"formula": "CrMnRu", "space_group": "Imma", "property": "relaxed structure and formation energy", "method": {"name": "r²SCAN", "program": "dft", "known_error": "On magnetic metals in our tests, it missed measured formation enthalpies by 0.08 eV per atom and volumes by 2% on average. Its competing phases and elements may have used any of our builds. Put on one zero, their energies agreed within 0.13 meV per atom in nine of ten, but about one magnetic run in fifty ended in another state."}, "notes": ["A learned potential took the relaxation's first steps, and DFT finished it. No distortion of lower symmetry was looked for, except any that an order of spins or orbitals brings, so the crystal may be unstable against one.", "The hull is built from a list of measured and predicted phases of these elements, in the same method. Most of those were relaxed by a learned potential and then loosely by DFT, which in a few left the potential's cell as it was.", "In our tests the cohesive energies of 22 transition metals missed by 0.4 eV per atom on average, and a compound carries its elements' errors in proportion.", "The states at the Fermi level are averaged over about 0.1 eV.", "Our list of phases has no other structure of this formula, so none was compared.", "r²SCAN puts the magnetic metals Cr, Fe and Co too low in energy beside many of their compounds, so one that has been made can seem unstable, most of all where that element is among its competing phases. In our tests, the formation energies of CoSb, Co₂P, Zr₂Co, HfCo₂, FeGe, FeSi and Cr₃Si lay about 0.1 to 0.2 eV per atom above measured ones, but those of Pt's alloys with Cr or Fe (CrPt₃, FePt, FePt₃ and Fe₃Pt) lay about as far below.", "r²SCAN can give a metal moments that are too large, or that the real one lacks, and can choose the wrong order."], "structure": {"cell": {"a": 4.723, "b": 4.735, "c": 6.551}, "sites": [["Cr", "4c", 0.25, 0.25, 0.25], ["Mn", "4a", 0, 0, 0], ["Ru", "4e", 0, 0.25, 0.628]], "relaxed_in": "r²SCAN", "before_relaxation": {"source": "a calculated one from the Alexandria database", "space_group": "Imma", "cell": {"a": 4.662, "b": 4.712, "c": 6.602}, "sites": [["Cr", "4c", 0.25, 0.25, 0.25], ["Mn", "4a", 0, 0, 0], ["Ru", "4e", 0, 0.25, 0.6275]]}}, "values": {"formation_energy_eV_per_atom": 0.204, "energy_above_hull_meV_per_atom": 307, "cohesive_energy_eV_per_atom": 4.13, "band_gap_eV": 0.0, "states_at_fermi_level_per_eV_per_atom": 0.91, "unenhanced_sommerfeld_coefficient_mJ_per_K2_per_mol_of_atoms": 2.14, "density_g_per_cm3": 9.43, "volume_Å3_per_atom": 12.21, "magnetic_order": "ferrimagnetic", "kind_of_order_is_decided_in_this_method": true, "net_moment_μB_per_formula_unit": 0.56, "dimensions_of_bonding": 3, "is_polar": false, "nearest_neighbours_Å": {"Cr–Mn": 2.34, "Mn–Ru": 2.71}, "neighbours": {"Cr": "4 Mn at 2.34 Å, 2 Cr at 2.36 Å and 6 Ru (2 at 2.74 and 4 at 2.76 Å) [icosahedron]", "Mn": "4 Cr at 2.34 Å, 2 Mn at 2.37 Å and 6 Ru (2 at 2.71 and 4 at 2.77 Å) [icosahedron]", "Ru": "6 Mn (2 at 2.71 and 4 at 2.77 Å), 6 Cr (2 at 2.74 and 4 at 2.76 Å) and 4 Ru (2 at 2.85 and 2 at 2.90 Å)"}, "lowest_mixture_of_other_formulas": [{"formula": "CrMn2Ru", "space_group": "Fm-3m", "share_of_atoms": 0.667, "formation_energy_eV_per_atom": -0.155, "structure_is_by_analogy": true}, {"formula": "Cr", "share_of_atoms": 0.167}, {"formula": "Ru", "share_of_atoms": 0.167}], "energy_above_that_mixture_meV_per_atom": 307}, "notes_on_the_results": {"notes": ["The formation energy is relative to antiferromagnetic bcc Cr, antiferromagnetic δ-Mn (lower in r²SCAN than its usual form) and hcp Ru."]}, "run_times": {"relaxation_and_ground_state": ["The learned potential PET-OMat, first guess at the structure, which DFT may not use (6 atoms): 11 s on 4 vCPUs (AMD EPYC).", "r²SCAN single point, 2 runs (6 atoms, spin-polarised): 29 s (5×5×5 k-mesh) and 4.1 min (8×8×8 k-mesh, light settings) on 4 vCPUs (AMD EPYC).", "r²SCAN relaxation, 6 runs (spin-polarised): from 15 s (6 atoms, 8×8×8 k-mesh, 10 steps) to 57 s (12 atoms, 240 k-points, 7 steps) on 16 vCPUs (AMD EPYC), summing to 2.5 min.", "r²SCAN relaxation (6 atoms, 8×8×8 k-mesh, 6 steps): 21 s on 4 vCPUs (AMD EPYC).", "r²SCAN single point, 12 runs: from 7 s (6 atoms, 576 k-points, light settings) to 75 s (12 atoms, 288 k-points, spin-polarised, light settings) on 4 vCPUs (AMD EPYC), summing to 6.2 min.", "r²SCAN single point, 11 runs (spin-polarised): from 11 s (6 atoms, 8×8×8 k-mesh, light settings) to 47 s (12 atoms, 648 k-points) on 16 vCPUs, summing to 3.7 min.", "r²SCAN single point with band energies (6 atoms, 1,296 k-points, bands at 433 k-points, spin-polarised): 13 s on 16 vCPUs (AMD EPYC).", "Together these used 2.5 vCPU-hours."]}}